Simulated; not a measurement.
{"formula": "Zn2BeCl6", "space_group": "C2/c", "property": "Bader charges", "method": {"name": "r²SCAN+rVV10, with Bader's analysis of the density", "program": "our DFT code", "known_error": "In our tests on over 100 crystals, our DFT code's and VASP's mean charges of an element differed by 0.01 e in the median, and by about 0.3 e at most, in perchlorates, where our DFT code's match a calculation with all the electrons."}, "notes": ["Sites are numbered by element in the order of the structure's list, and are given only where an element's atoms differ by 0.05 e or more.", "A Bader charge is not an oxidation state: in a salt it's usually smaller, and in an alloy it also counts how the atoms share the space.", "Our own script averages the atoms' charges, and gives any maximum of the density on a bond between two like atoms of a non-metal or metalloid to those atoms.", "The remaining notes are on the crystal's structure and ground state.", "The gap of a halide in r²SCAN+rVV10 is typically 25 to 35% too narrow, by our tests."], "caution": "The crystal's structure or ground state is in some doubt; see the notes after the results.", "structure": {"cell": {"a": 12.278, "b": 12.932, "c": 5.98, "beta": 115.28}, "sites": [["Zn", "8f", 0.2112, 0.0858, 0.3943], ["Be", "4e", 0, 0.3029, 0.25], ["Cl", "8f", 0.0957, 0.3925, 0.5509], ["Cl", "8f", 0.1104, 0.2203, 0.1459], ["Cl", "8f", 0.1591, 0.0734, 0.7115]], "relaxed_in": "r²SCAN+rVV10", "starting_structure": "a calculated one from the Alexandria database"}, "values": {"mean_charges_e": {"Zn": 1.19, "Be": 1.72, "Cl": -0.68}, "charges_of_unlike_sites_e": {"Cl1": -0.72, "Cl2": -0.73, "Cl3": -0.59}, "mean_basin_volumes_Å3": {"Zn": 12.2, "Be": 1.8, "Cl": 31.3}}, "ground_state": {"method": "r²SCAN+rVV10", "program": "our DFT code", "energy_above_hull_meV_per_atom": 19, "magnetic_order": "none"}, "notes_on_the_results": {"notes": ["The remaining notes are on the crystal's structure and ground state.", "The crystal's relaxation moved far from the starting structure."]}, "run_times": {"this_property": ["Our DFT code, r²SCAN+rVV10 single point with Bader charges (18 atoms, 90 k-points): 25 s on 16 vCPUs (Intel Xeon)."]}}